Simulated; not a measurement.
{"formula": "Na2Ni3Se4", "space_group": "Fmmm", "property": "refractive index and optical absorption", "method": {"name": "r²SCAN by independent particles, moved to HSE06's gap, without excitons, local fields, phonons or spin–orbit coupling", "program": "dft"}, "notes": ["The onsets share the error of HSE06's gap. In our tests on eight compounds of Cr, Fe, Co or Ni without moments, HSE06's gap was always wider than the measured one, by 0.5 to 2.3 eV, about as much as it lay above plain r²SCAN's.", "Coordinates of k are in the reciprocal axes of the conventional cell."], "caution": "Some of these results are doubtful; see the notes after them.", "values": {"refractive_index_at_long_wavelengths": 2.94, "electronic_permittivity": 8.62, "refractive_index_at_589_nm": 3.71, "refractive_index_at_589_nm_by_polarisation": {"along a": 3.77, "along b": 3.6, "along c": 3.82}, "birefringence_at_long_wavelengths": 0.089, "birefringence_at_589_nm": 0.226, "abbe_number": null, "onset_of_direct_absorption_at_1_per_μm_eV": 1.7, "onset_above_band_gap_eV": 0.6, "onset_of_direct_absorption_at_10_per_μm_eV": 2.11, "direct_absorption_at_589_nm_per_μm": 10, "efficiency_of_an_ideal_solar_cell_0.5_μm_thick_by_direct_absorption_percent": 17.1}, "structure": {"cell": {"a": 5.538, "b": 10.924, "c": 12.112}, "sites": [["Na", "8i", 0, 0, 0.3559], ["Ni", "4a", 0, 0, 0], ["Ni", "8e", 0.25, 0.25, 0], ["Se", "16m", 0, 0.1555, 0.1284]], "relaxed_in": "r²SCAN", "starting_structure": "a calculated one, made by putting other elements into a structure from the Materials Project or the Crystallography Open Database and relaxing it with the learned potential PET-OMat"}, "ground_state": {"method": "r²SCAN", "program": "dft", "energy_above_hull_meV_per_atom": 34, "magnetic_order": "none"}, "notes_on_the_results": {"notes": ["The shift to HSE06's gap, of 0.99 eV, is probably set by d or f levels. It would then be false for the other transitions, and this spectrum far from the real one.", "Every transition is moved up by 0.99 eV, which makes the least direct gap 1.39 eV, as in HSE06. The band gap in HSE06 is 1.09 eV, and without phonons nothing is absorbed between the two.", "The transition across r²SCAN's least direct gap, at a point near k = (0.5, 0, 1), is forbidden or nearly so: its Kane energy 2|p|²/m is under 0.01 eV. No transition at that point up to 3.0 eV higher has a mean Kane energy of 1 eV.", "Direct absorption that is under 1 per μm, but can still matter in a thick piece, begins at the least direct gap of 1.39 eV.", "Some polarisation reaches 1 per μm at 1.67 eV, and at 1.78 eV all of them do, a spread of 0.11 eV. By axis, it is first reached at 1.78 eV along a, 1.72 eV along b and 1.67 eV along c.", "Up to 8 eV, the mean ε₂, smoothed by 0.1 eV, has peaks of 10 at 2.7 eV, 10 at 3.4 eV, 6.7 at 5.2 eV and 6.1 at 6.2 eV.", "Light of 589 nm lies above the direct gap, so the index there is the real part of a complex one, which we haven't tested and which can change fast with the wavelength. The mean index doesn't rise from 656 nm to 486, where it is 3.61 and 3.55, so it has no Abbe number.", "Sunlight (AM1.5G) offers 44.3 mA/cm² above the band gap of 1.09 eV, of which a film 500 nm thick on a mirror, with no reflection at its front, absorbs 23.7 by direct transitions. With only the radiative loss of a perfect absorber with that gap, a film's efficiency would be 17.1%. That is as uncertain as the absorption near the edge.", "The shift exceeds the gap that it corrects, so the strength of the absorption near the edge is uncertain.", "The remaining notes are on the crystal's structure and ground state.", "In r²SCAN, a gap as narrow as this crystal's is often half the real one, or less."], "on_the_method": {"known_error": "In our test on pyrite, in which so large a shift was set by d levels, this method put the edge of absorption over 1 eV too high."}}, "run_times": {"this_property": ["HSE06 single point with band energies (9 atoms, 5×5×5 k-mesh, bands at 8 k-points): 40 s on 16 vCPUs (Intel Xeon).", "r²SCAN single point with independent-particle optics (9 atoms, 240 k-points, 120-point k-mesh for the optics, 119 bands, k·p interpolation between the k-points): 1.7 min on 4 vCPUs (Intel Xeon).", "r²SCAN single point with independent-particle optics (9 atoms, 240 k-points, 1 k-point for the optics, 27 empty bands): 38 s on 4 vCPUs (Intel Xeon).", "Together these used 20 vCPU-minutes."]}}